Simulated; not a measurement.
{"formula": "C12H16K2N12O16Zn", "space_group": "C2/m", "property": "refractive index and optical absorption", "method": {"name": "r²SCAN+rVV10 by independent particles, moved to HSE06's gap, without excitons, local fields, phonons or spin–orbit coupling", "program": "dft", "known_error": "In our tests on 54 crystals with direct gaps over 1.2 eV, it missed the refractive index measured below the gap by 3% on average, while Abbe numbers were about a quarter too high, and absorption near the edge was often only half the measured."}, "notes": ["Local fields, which are strong in a molecule or a molecular ion, would lower the index most along its bonds, and can halve the birefringence, though they hardly changed a carbonate's.", "The onsets share the error of HSE06's gap. In our tests on 19 crystals other than halides to which it gave over 6 eV, HSE06 missed the measured gap, mostly an edge of absorption, by 0.65 eV on average, and was usually too narrow.", "Coordinates of k are in the reciprocal axes of the conventional cell.", "The remaining notes are on the crystal's structure and ground state.", "The gap in r²SCAN+rVV10 is typically 20 to 30% too narrow, by our tests."], "values": {"refractive_index_at_long_wavelengths": 1.68, "electronic_permittivity": 2.82, "refractive_index_at_589_nm": 1.7, "refractive_index_at_589_nm_by_polarisation": {"perpendicular to the ab plane": 1.48, "along b": 1.79, "along a": 1.81}, "birefringence_at_long_wavelengths": 0.313, "birefringence_at_589_nm": 0.336, "abbe_number": 43, "onset_of_direct_absorption_at_1_per_μm_eV": 6.36, "onset_above_band_gap_eV": 0.19, "onset_of_direct_absorption_at_10_per_μm_eV": 6.49, "direct_absorption_at_589_nm_per_μm": 0, "efficiency_of_an_ideal_solar_cell_0.5_μm_thick_by_direct_absorption_percent": 0.0}, "structure": {"cell": {"a": 11.671, "b": 15.881, "c": 6.767, "beta": 117.34}, "sites": [["K", "4i", 0.3541, 0, 0.1302], ["Zn", "2a", 0, 0, 0], ["C", "4g", 0, 0.3153, 0], ["C", "4h", 0, 0.3179, 0.5], ["C", "8j", 0.1021, 0.1841, 0.5092], ["C", "8j", 0.1042, 0.1808, 0.0151], ["O", "4g", 0, 0.3924, 0], ["O", "4h", 0, 0.3949, 0.5], ["O", "4i", 0.0921, 0, 0.7892], ["O", "4i", 0.1777, 0, 0.2976], ["O", "8j", 0.1983, 0.1474, 0.516], ["O", "8j", 0.2026, 0.1459, 0.0296], ["N", "4g", 0, 0.1376, 0], ["N", "4h", 0, 0.1413, 0.5], ["N", "8j", 0.1011, 0.2709, 0.5109], ["N", "8j", 0.1011, 0.2681, 0.0128], ["H", "8j", 0.0625, 0.0493, 0.6906], ["H", "8j", 0.1787, 0.2996, 0.0134], ["H", "8j", 0.1783, 0.3027, 0.5101], ["H", "8j", 0.1865, 0.0498, 0.3898]], "relaxed_in": "r²SCAN+rVV10", "starting_structure": "a measured one from the Crystallography Open Database"}, "ground_state": {"method": "r²SCAN+rVV10", "program": "dft", "energy_above_hull_meV_per_atom": 0, "magnetic_order": "none"}, "notes_on_the_results": {"notes": ["Every transition is moved up by 1.21 eV, which makes the least direct gap 6.22 eV, as in HSE06. The band gap in HSE06 is 6.17 eV, and without phonons nothing is absorbed between the two.", "The transition across r²SCAN+rVV10's least direct gap, at the zone-boundary point k = (0, 1, 0), is weak: its Kane energy 2|p|²/m is 0.05 eV, as a mean over polarisations. The first transition at that point whose mean Kane energy is 1 eV or more lies 0.46 eV higher.", "Some polarisation reaches 1 per μm at 6.33 eV, and at 6.51 eV all of them do, a spread of 0.19 eV. The first polarisation lies at 7° from a and the last along b, 90° apart.", "Up to 13 eV, the mean ε₂, smoothed by 0.1 eV, has peaks of 5.8 at 7.1 eV and 5.9 at 7.8 eV."]}, "run_times": {"this_property": ["HSE06 single point with band energies (59 atoms, 12 k-points, bands at 5 k-points): 49 s on 16 vCPUs (AMD EPYC).", "r²SCAN+rVV10 single point with independent-particle optics (59 atoms, 36 k-points, 263 bands, k·p interpolation between the k-points): 48 s on 16 vCPUs (AMD EPYC).", "r²SCAN+rVV10 single point with independent-particle optics (59 atoms, 36 k-points, 1 k-point for the optics, 94 empty bands): 32 s on 16 vCPUs (AMD EPYC).", "Together these used 34 vCPU-minutes."]}}